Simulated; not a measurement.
{"property": "core-level binding energies and their shifts (XPS)", "surface": "Si₀.₅Ge₀.₅(100)-(2×1), with one Cl on each dimer atom", "species": "GaEt3 (triethylgallium), after a reaction on the surface. It is split into C4H10ClGa (with Cl from the slab, bonded to the surface's Cl) and C2H5 (bonded to the surface's Ge). Within the adsorbate 1 Ga–C bond opened. Within the slab 1 Ge–Cl bond opened.", "structure_from": "r²SCAN+rVV10 in our DFT code relaxed it, after a search with a learned potential. That search was for the whole adsorbate and met this product on the way, so other products may lie lower, and the barrier to it wasn't calculated. In that functional it lies at -1.58 eV from the clean slab and the free adsorbate.", "series": ["Core levels of the products of the adsorption of GaEt3 on the Cl-ended (100) faces of Si and Ge, changing the share of Ge", "Core levels of the products of the adsorption of GaEt3 on Si₀.₅Ge₀.₅(100), changing how the surface is ended"], "slab": "The slab was cut from the bulk crystal, with 7 atomic layers and an H-capped back. The lowest 2 layers and their H are held. Here its cell has 28 Si, 28 Ge, 31 H, 8 Cl, Ga and 6 C in all, on 1.22 nm², which makes 0.82 of the added species per nm². The alloy is one random arrangement, with each layer half Ge and every dimer Si–Ge, whereas Ge gathers at a real face.", "definition": "A binding energy is the energy that takes one electron out of that atom's core shell, with the other electrons relaxed and the nuclei held, as in the main line of an X-ray photoelectron spectrum (XPS). It counts from the clean face's vacuum level, with the substrate's own lines held where they are on the clean face, as spectra are aligned in practice. A measured spectrum counts from the sample's Fermi level, and so lies several eV lower, so it's the distances between the lines here, the substrate's included, that compare with one. A shift is this line less the other, so that a positive one is a higher binding energy. Its initial-state part is the change in the depth of the shell's Kohn–Sham level without a hole, and its final-state part is the rest, which is negative where the hole is better screened. Satellites, multiplets and vibrations are left out.", "method": "Plane-wave PAW DFT in VASP 6.6.1, in r²SCAN, HSE06 and PBEsol, all on that one structure, with a cutoff of 450 eV, real-space projectors, Gaussian smearing of 0.05 eV, a shifted 2×2 mesh, and the Coulomb kernel cut off across the vacuum. The PAW files are Si_GW, Ge_d, H, Cl_GW, Ga_d and C. Each energy is the difference of two self-consistent total energies, with and without the hole (ΔSCF). The hole is spherical and has no spin, and the rest of the core is frozen. The runs have no spin. The electron leaves the slab. Our own classical correction turns the thin slab, with a hole in every cell, into a thick solid with one hole. It treats the hole as a charge in a layered dielectric (after Komsa and Pasquarello, Phys. Rev. Lett. 110, 095505, 2013), whose permittivity is the slab's own answer to a field in r²SCAN. With a hole the bands' fillings are held, with few or no empty bands, so VASP's warnings of too few bands and of their order are expected. The energy is minimised until a step gains under 3 meV, or for at most 16 steps (twice, if those still gain over 30), in PBEsol from the ground state's orbitals, and then in each other functional from the last one's. That aims at the state which grows out of the ground state, though where the hole pulls an empty level down, electrons can drift into it. Ge's 3d shell is in the valence, so a hole in its 3p shell stands in for one in 3d. HSE06 took one point of that mesh, plus r²SCAN's change from there to the whole mesh. Charges are Bader's, from critic2, and count the hole's own. They're only a rough guide to a shift, since a hole makes its atom's basin swell, and the border between two atoms of one element moves easily. So a species' gain of Bader electrons overstates what the hole draws from the slab, most of all where its atom is bonded to the surface. A bond here is a distance within about 0.4 Å of the sum of two covalent radii.", "scale": "The calculation gives only differences, so each functional is made to match one measured line of each element, which no shift depends on: Ga 2p3/2 at 1116.4 eV from the Fermi level in gallium (as given by the X-Ray Data Booklet), with HSE06 made to match r²SCAN on GaMe3 gas instead; C 1s at 290.84 eV in CH4 gas (as given by Wang and Chong, 2025); Ge 3d5/2 at 36.85 eV in GeH4 gas (our estimate from the unresolved doublet's 36.9 eV in Perry and Jolly, 1973, on a later calibration); Cl 2p3/2 at 207.39 eV in HCl gas (as given by Beach, 1985); Si 2p3/2 at 107.1 eV in SiH4 gas (our estimate from the 107.3 eV that Ozaki et al., 2016 give for Si 2p, which we take for the doublet's centre). ", "known_errors": "Our lab check was on bare and ended faces of Si, Ge, diamond and SiC, small organic molecules on Si and Ge, and bare III–V faces. r²SCAN missed 31 measured shifts between two lines of one element in one sample by 0.12 eV on average, or 25% of their mean size (HSE06 by 0.12 eV and PBEsol by 0.14 eV), and by 0.6 at most, and had the right sign in 24 of the 25 of 0.2 eV or more. It missed 6 distances between lines of unlike elements by 0.17 eV on average, or 0.06% (HSE06 by 0.16 eV and PBEsol by 0.24 eV), and by 0.3 at most. In a change of those from one species or surface to another it missed by 0.23 eV, or 25% of the changes' mean size. That met our own marks. It had no case like this one, with such a species on this sort of substrate, so these values' errors may be larger. The scale of Ga is set in a metallic crystal, and carries over to other materials less well. On such scales r²SCAN's binding energies of gases were off from measurements by -0.1 to +0.1 eV for Sn, -1.2 to -0.3 eV for Ti, -1.1 to -0.3 eV for Cr, +0.3 to +0.4 eV for Fe and +0.2 to +0.9 eV for Co (at most 0.3%), and no other element was tested. A distance between such a line and another element's has that error too, and shifts between like compounds should be surer. On the molecules by which we chose the PAW files, r²SCAN's shifts differed on average from those of all-electron PySCF, whose whole core relaxes, by 0.04 eV for Ga (2%; 4 molecules; 0.29 eV in the final-state part alone), 0.05 eV for C (1%; 10 molecules; 0.03 eV in the final-state part alone), 0.04 eV for Ge (1%; 5 molecules; 0.10 eV in the final-state part alone), 0.09 eV for Cl (3%; 7 molecules; 0.03 eV in the final-state part alone) and 0.18 eV for Si (7%; 6 molecules; 0.11 eV in the final-state part alone). In tests on a few insulators and semiconductors, a line moved by 0.03 eV on average and 0.16 at most with the holes twice as far apart, at the same coverage (21 holes, in PBEsol); by 0.03 eV on average and 0.10 at most with a thicker slab (9 holes, in PBEsol); by 0.01 eV on average and 0.08 at most with a finer k-mesh (15 holes, in PBEsol); by 0.03 eV on average and 0.13 at most with a cutoff of 600 eV and exact projectors (9 holes, in r²SCAN). Between our thin slabs of one compound, the distance of the substrate's own lines from each other varies by up to about 0.4 eV (0.7 in SrTiO₃). No shift of a surface species from a free molecule was checked against measurements, and such a one also has the error of the face's vacuum level. The lines are for this coverage, and include the field of the species in the other cells. In three PBEsol tests outside metals, a quarter of the coverage moved a line by 0.14 to 0.37 eV, or 14 to 27% of the species' change to the vacuum level. A line also depends on its structure: bonds 0.02 Å shorter moved one molecule's Hf 4f by 0.22 eV.", "substrate": {"about": "Its own lines are of a hole on one atom near the clean slab's middle, which is only 6 Å under its outermost atoms, moved by their initial-state shifts to the mean of that element's atoms there.", "binding_energy_eV": {"Si 2p3/2": {"r²SCAN": 105.31, "HSE06": 105.43, "PBEsol": 105.36}, "Ge 3d5/2": {"r²SCAN": 34.98, "HSE06": 35.11, "PBEsol": 34.96}}, "standard_deviation_of_those_atoms'_levels_in_r²SCAN_eV": {"Si": 0.14, "Ge": 0.1}, "electronic_permittivity_in_the_slab's_middle_in_r²SCAN": 12.7, "change_of_the_vacuum_level_from_the_clean_face's_in_r²SCAN_eV": -0.78}, "lines": [{"line": "Ga 2p3/2", "atom": "Ga1", "which_is": "Ga in C4H10Ga, bonded to 2 C, and to 2 Cl of the surface", "atoms_like_it_with_itself": 1, "bond_lengths_ang": {"C": [1.96, 1.96], "surface Cl": [2.28, 2.53]}, "height_over_the_clean_face's_outermost_heavy_atom_ang": 1.3, "binding_energy_eV": {"r²SCAN": 1122.81, "HSE06": 1122.87, "PBEsol": 1122.6}, "shifts": [{"from": "free GaEt3's Ga bonded to 3 C", "eV": {"r²SCAN": 0.05, "HSE06": 0.1, "PBEsol": -0.06}, "initial-state_part_in_r²SCAN_eV": 1.5, "final-state_part_in_r²SCAN_eV": -1.45}], "in_r²SCAN": {"bader_charge_without_and_with_the_hole_e": [1.3, 1.55], "species'_gain_of_bader_electrons_with_the_hole": 0.32, "correction_for_the_hole's_images_already_included_eV": 3.05}}, {"line": "C 1s", "atom": "C2", "which_is": "C in C2H5, bonded to 2 H and C, and to Ge of the surface", "atoms_like_it_with_itself": 1, "bond_lengths_ang": {"H": [1.09, 1.09], "C": [1.52], "surface Ge": [1.98]}, "height_over_the_clean_face's_outermost_heavy_atom_ang": 0.0, "binding_energy_eV": {"r²SCAN": 289.46, "HSE06": 289.52, "PBEsol": 289.47}, "shifts": [{"from": "free GaEt3's C bonded to 2 H, C and Ga", "eV": {"r²SCAN": -0.02, "HSE06": 0.01, "PBEsol": -0.14}, "initial-state_part_in_r²SCAN_eV": 1.93, "final-state_part_in_r²SCAN_eV": -1.95}], "in_r²SCAN": {"bader_charge_without_and_with_the_hole_e": [-0.28, -1.19], "species'_gain_of_bader_electrons_with_the_hole": 0.49, "correction_for_the_hole's_images_already_included_eV": 2.73}}, {"line": "C 1s", "atom": "C3", "which_is": "C in C4H10Ga, bonded to 2 H, C and Ga", "atoms_like_it_with_itself": 2, "bond_lengths_ang": {"H": [1.09, 1.09], "C": [1.53], "Ga": [1.96]}, "height_over_the_clean_face's_outermost_heavy_atom_ang": 1.8, "binding_energy_eV": {"r²SCAN": 289.13, "HSE06": 289.17, "PBEsol": 289.2}, "shifts": [{"from": "free GaEt3's C bonded to 2 H, C and Ga", "eV": {"r²SCAN": -0.36, "HSE06": -0.35, "PBEsol": -0.41}, "initial-state_part_in_r²SCAN_eV": 1.06, "final-state_part_in_r²SCAN_eV": -1.42}], "in_r²SCAN": {"bader_charge_without_and_with_the_hole_e": [-0.33, -1.2], "species'_gain_of_bader_electrons_with_the_hole": 0.17, "correction_for_the_hole's_images_already_included_eV": 3.15}}, {"line": "C 1s", "atom": "C4", "which_is": "C in C2H5, bonded to 3 H and C", "atoms_like_it_with_itself": 1, "bond_lengths_ang": {"H": [1.09, 1.09, 1.09], "C": [1.52]}, "height_over_the_clean_face's_outermost_heavy_atom_ang": 0.9, "binding_energy_eV": {"r²SCAN": 289.77, "HSE06": 289.79, "PBEsol": 289.7}, "shifts": [{"from": "free GaEt3's C bonded to 3 H and C", "eV": {"r²SCAN": -0.55, "HSE06": -0.54, "PBEsol": -0.64}, "initial-state_part_in_r²SCAN_eV": 1.09, "final-state_part_in_r²SCAN_eV": -1.64}], "in_r²SCAN": {"bader_charge_without_and_with_the_hole_e": [-0.03, -1.12], "species'_gain_of_bader_electrons_with_the_hole": 0.25, "correction_for_the_hole's_images_already_included_eV": 2.93}}, {"line": "C 1s", "atom": "C5", "which_is": "C in C4H10Ga, bonded to 3 H and C", "atoms_like_it_with_itself": 2, "bond_lengths_ang": {"H": [1.09, 1.09, 1.09], "C": [1.53]}, "height_over_the_clean_face's_outermost_heavy_atom_ang": 2.8, "binding_energy_eV": {"r²SCAN": 290.06, "HSE06": 290.08, "PBEsol": 290.03}, "shifts": [{"from": "free GaEt3's C bonded to 3 H and C", "eV": {"r²SCAN": -0.26, "HSE06": -0.25, "PBEsol": -0.31}, "initial-state_part_in_r²SCAN_eV": 0.98, "final-state_part_in_r²SCAN_eV": -1.24}], "in_r²SCAN": {"bader_charge_without_and_with_the_hole_e": [0.0, -1.08], "species'_gain_of_bader_electrons_with_the_hole": 0.15, "correction_for_the_hole's_images_already_included_eV": 3.34}}, {"line": "Ge 3d5/2", "atom": "Ge6", "which_is": "surface Ge bonded to 3 Si, and to C of the species", "atoms_like_it_with_itself": 1, "bond_lengths_ang": {"Si": [2.41, 2.43, 2.46], "species C": [1.98]}, "height_over_the_clean_face's_outermost_heavy_atom_ang": -1.9, "binding_energy_eV": {"r²SCAN": 35.0, "HSE06": 35.14, "PBEsol": 34.98}, "shifts": [{"from": "the substrate's own line", "eV": {"r²SCAN": 0.02, "HSE06": 0.02, "PBEsol": 0.02}, "initial-state_part_in_r²SCAN_eV": -0.16, "final-state_part_in_r²SCAN_eV": 0.18}], "in_r²SCAN": {"bader_charge_without_and_with_the_hole_e": [0.23, -0.43], "correction_for_the_hole's_images_already_included_eV": 2.56}}, {"line": "Cl 2p3/2", "atom": "Cl7", "which_is": "surface Cl bonded to Ga of the species", "atoms_like_it_with_itself": 1, "bond_lengths_ang": {"species Ga": [2.28]}, "height_over_the_clean_face's_outermost_heavy_atom_ang": -0.6, "binding_energy_eV": {"r²SCAN": 203.75, "HSE06": 203.76, "PBEsol": 203.73}, "in_r²SCAN": {"bader_charge_without_and_with_the_hole_e": [-0.67, 0.0], "correction_for_the_hole's_images_already_included_eV": 2.82}}, {"line": "Cl 2p3/2", "atom": "Cl8", "which_is": "surface Cl bonded to Ge, and to Ga of the species", "atoms_like_it_with_itself": 1, "bond_lengths_ang": {"Ge": [2.26], "species Ga": [2.53]}, "height_over_the_clean_face's_outermost_heavy_atom_ang": 0.1, "binding_energy_eV": {"r²SCAN": 204.78, "HSE06": 204.81, "PBEsol": 204.69}, "in_r²SCAN": {"bader_charge_without_and_with_the_hole_e": [-0.56, 0.03], "correction_for_the_hole's_images_already_included_eV": 2.77}}], "agreement_of_the_functionals": {"shifts_whose_sign_they_agree_on": 3, "shifts_whose_sign_they_disagree_on": 0, "other_shifts_within_0.1_eV_of_zero_in_one_or_more": 3, "their_mean_span": "0.09 eV, or 43% of the shifts' mean size"}, "clean_face's_top_atoms'_binding_energies_in_r²SCAN_eV": ["Cl bonded to Ge, 0.1 Å deep: 204.16", "Ge bonded to Cl, 2 Ge and Si, 2.0 Å deep: 35.53", "Cl bonded to Si, 0.1 Å deep: 204.76", "Ge bonded to Cl, 2 Si and Ge, 2.1 Å deep: 35.53", "Ge bonded to Cl and 3 Si, 2.1 Å deep: 35.52"], "structure": {"about": "In Å, with z along the outward normal. The atoms with lines are numbered, and the rest of the species and the slab's nearest atoms follow.", "cell_ang": [[11.067, 0.0, 0.0], [0.0, 11.067, 0.0], [0.0, 0.0, 25.0]], "atoms": ["Ga1 0.00 0.00 0.00", "C2 -0.47 -4.63 -1.35", "C3 1.77 0.68 0.50", "C4 0.64 -4.22 -0.40", "C5 1.64 1.84 1.49", "Ge6 0.09 -4.82 -3.24", "Cl7 -0.18 -1.16 -1.95", "Cl8 -0.72 2.11 -1.19", "C -1.66 -1.84 1.54", "C -1.56 -0.37 1.12", "H -2.55 -2.03 2.14", "H -1.71 -2.50 0.66", "H -0.79 -2.16 2.13", "H -1.48 0.27 2.01", "H -2.45 -0.06 0.59", "H 0.27 -4.21 0.62", "H 1.48 -4.92 -0.44", "H 1.02 -3.23 -0.63", "H -1.30 -3.91 -1.34", "H -0.89 -5.60 -1.10", "H 1.07 2.67 1.06", "H 1.14 1.54 2.41", "H 2.62 2.24 1.76", "H 2.35 -0.13 0.95", "H 2.30 0.99 -0.40", "Ge -1.05 1.95 -3.42", "Si 1.06 -2.97 -4.45", "Si -1.69 -5.66 -4.67", "Si 1.84 -6.54 -3.39", "Cl 2.47 -7.23 -1.55", "Cl 3.06 -1.56 -1.42", "Cl -3.57 -1.66 -1.43", "Cl -3.38 -6.82 -1.61", "Cl 5.17 1.30 -1.38", "Ge -1.89 -0.10 -4.47", "Si -2.77 -7.37 -3.50", "Si 2.96 -2.02 -3.42"]}, "run_times": ["the ground state of a slab in VASP, in PBEsol and then r²SCAN, with its answer to a field (102 atoms): 1,032 s on 16 vCPUs (AMD EPYC).", "the ground state of a slab in VASP, in PBEsol and then r²SCAN and then HSE06 (102 atoms): 2,029 s on 16 vCPUs (AMD EPYC).", "a core hole of a slab in VASP, in PBEsol and then r²SCAN, 8 runs (102 atoms): 354 to 846 s each on 16 vCPUs (AMD EPYC, Intel Xeon).", "a core hole of a slab in VASP, in PBEsol and then r²SCAN and then HSE06, 8 runs (102 atoms): 923 to 1,211 s each on 16 vCPUs (AMD EPYC, Intel Xeon)."]}